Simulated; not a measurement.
{"formula": "NiCo2S4", "space_group": "Fd-3m", "property": "surface energy and work function", "of": {"face": "(1 1 0)", "termination": "half a plane of S, with half a plane of Co at 0.12 Å, half a plane of S at 0.24 Å and NiCoS2 at 1.76 Å beneath it as cut"}, "method": {"name": "r²SCAN on a slab", "program": "dft", "known_error": "In our r²SCAN tests, work functions were 0.2 eV too low on average and up to 0.7 (37 faces of 16 crystals), and five elements' mean surface energies within 21% of measurement; compounds' are untested."}, "notes": ["The slab has no spin, so any moment that Ni or Co would take up at the face is left out.", "The surface stress is rough: in our test on one face of a metal, it went from 0.8 to 1.9 N/m with the mesh and the thickness.", "The cut isn't flat, but goes round some atoms.", "The cut breaks 13.1 Co–S (2.24 Å) and 3.3 Ni–S (2.16 Å) bonds per nm², for the two new faces together.", "The slab is bare and stoichiometric. A learned potential (PET-OMat) chose its cut and starting positions, from which r²SCAN relaxed it. A reconstruction may have been missed, and no other thickness was tried."], "structure": {"origin_choice": 2, "cell": {"a": 9.299}, "sites": [["Ni", "8a", 0.125, 0.125, 0.125], ["Co", "16d", 0.5, 0.5, 0.5], ["S", "32e", 0.259, 0.259, 0.259]], "relaxed_in": "r²SCAN", "starting_structure": "a calculated one from the Materials Project", "slab": {"atoms": 56, "thickness_A": 13.2, "surface_cell": {"a": 6.58, "b": 9.3, "gamma": 90.0}}}, "values": {"surface_energy_J_per_m2": 1.18, "work_function_eV": 5.46, "tensile_surface_stress_averaged_over_directions_N_per_m": 0.4, "outer_atoms_move_out_from_slab_middle_A": {"S": -0.1}}, "ground_state": {"method": "r²SCAN", "program": "dft", "energy_above_hull_meV_per_atom": 0, "magnetic_order": "none"}, "notes_on_the_results": {"notes": ["Another cut of this face gives 1.18 J/m², as the mean of its two sides."]}, "run_times": {"this_property": ["The learned potential PET-OMat, first guess at the structure, which DFT may not use (14 atoms): 12 s on 4 vCPUs (Intel Xeon).", "The learned potential PET-OMat, screening and relaxations of candidate slabs, 3 runs (at most 112 atoms): from 1.9 min (1 face) to 7.8 min (8 faces) on 16 vCPUs (Intel Xeon), summing to 12 min.", "r²SCAN relaxation in a fixed cell, 6 runs (cell with vacuum): from 24 s (28 atoms, 36 k-points, 5 steps) to 4.9 min (84 atoms, 18 k-points, 10 steps) on 16 vCPUs (Intel Xeon), summing to 13 min.", "r²SCAN single point, 8 runs: from 28 s (28 atoms, 81 k-points, cell with vacuum) to 4.0 min (84 atoms, 45 k-points, cell with vacuum) on 16 vCPUs (Intel Xeon), summing to 17 min.", "r²SCAN single point, 3 runs (14 atoms): from 97 s (1,053 k-points) to 3.0 min (1,080 k-points) on 4 vCPUs (Intel Xeon), summing to 6.4 min.", "Together these used 12 vCPU-hours.", "These runs were for 6 cuts of its faces together."]}}